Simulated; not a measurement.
{"formula": "C15H10BrFO", "space_group": "P-1", "property": "band gap", "method": {"name": "HSE06, without phonons or spin–orbit coupling, but for the values that name the coupling", "program": "dft", "known_error": ""}, "notes": ["Coordinates of k are in the reciprocal axes of the conventional cell."], "structure": {"cell": {"a": 5.806, "b": 7.26, "c": 13.895, "alpha": 92.09, "beta": 96.61, "gamma": 92.69}, "sites": [["C", "2i", 0.0067, 0.0651, 0.1713], ["C", "2i", 0.0923, 0.9009, 0.6365], ["C", "2i", 0.1125, 0.0286, 0.3402], ["C", "2i", 0.1642, 0.009, 0.2455], ["C", "2i", 0.1927, 0.5142, 0.2405], ["C", "2i", 0.2034, 0.862, 0.8087], ["C", "2i", 0.2429, 0.5743, 0.1511], ["C", "2i", 0.25, 0.8482, 0.7118], ["C", "2i", 0.3368, 0.7693, 0.9761], ["C", "2i", 0.3583, 0.533, 0.3211], ["C", "2i", 0.3665, 0.3319, 0.7782], ["C", "2i", 0.3726, 0.801, 0.884], ["C", "2i", 0.423, 0.3903, 0.6898], ["C", "2i", 0.4637, 0.6513, 0.1414], ["C", "2i", 0.4731, 0.2846, 0.9535], ["H", "2i", 0.0462, 0.051, 0.0971], ["H", "2i", 0.0228, 0.4527, 0.2482], ["H", "2i", 0.1289, 0.8915, 0.5619], ["H", "2i", 0.1102, 0.5592, 0.0895], ["H", "2i", 0.1666, 0.7817, 1], ["H", "2i", 0.1961, 0.2719, 0.7865], ["H", "2i", 0.3247, 0.9489, 0.2315], ["H", "2i", 0.3182, 0.4891, 0.3912], ["H", "2i", 0.4119, 0.7926, 0.6955], ["H", "2i", 0.4561, 0.2245, 0.1366], ["O", "2i", 0.2687, 0.2759, 0.9695], ["Br", "2i", 0.1971, 0.3701, 0.5786], ["F", "2i", 0.2677, 0.9743, 0.4117]], "relaxed_in": "r²SCAN+rVV10", "starting_structure": "a measured one from the Crystallography Open Database"}, "values": {"band_gap_eV": 2.94, "gap_type": "direct", "valence_top_at": "zone-boundary point k = (−0.5, 0.5, 0.5)", "conduction_bottom_at": "zone-boundary point k = (−0.5, 0.5, 0.5)", "least_direct_gap_eV": 2.94, "band_gap_with_spin_orbit_eV": 2.94}, "ground_state": {"method": "r²SCAN+rVV10", "program": "dft", "energy_above_hull_meV_per_atom": 232, "band_gap_eV": 2.24, "magnetic_order": "none"}, "notes_on_the_results": {"notes": ["Spin–orbit coupling doesn't change the gap in r²SCAN on this structure, and so is taken not to change HSE06's."]}, "run_times": {"this_property": ["HSE06 single point with band energies (56 atoms, 24 k-points, bands at 4 k-points): 45 s on 32 vCPUs (Intel Xeon).", "r²SCAN single point, 2 runs (56 atoms): 5 s (24 k-points) and 24 s (80 k-points) on 16 vCPUs.", "r²SCAN single point with band energies, 3 runs (56 atoms, 24 k-points): from 7 s (bands at 24 k-points) to 26 s (bands at 105 k-points) on 16 vCPUs, summing to 40 s.", "r²SCAN+SOC single point with band energies (56 atoms, 24 k-points, with a search for the band edges over many further k-points): 21 s on 16 vCPUs (AMD EPYC).", "Together these used 48 vCPU-minutes.", "Of these, the runs added for a study of the band edges with spin–orbit coupling (methods run: r²SCAN, r²SCAN+SOC) used 24 vCPU-minutes.", "A calculation may also rest on runs that weren't added for it."]}}